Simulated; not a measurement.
{"formula": "RbFe2Se3", "space_group": "Cmcm", "property": "dielectric response", "method": {"name": "r²SCAN+rVV10 finite displacements for the vibrations and the Born charges, by forces and Berry phases, and HSE06 perturbation theory for the electronic permittivity, at 0 K, in its magnetic order and averaged over that order's domains", "program": "dft", "known_error": "In our tests of this method on magnetic insulators in which HSE06 gave a value, most of them with a U, the electronic permittivity was typically 5% from the measured one (12 crystals, whose mean errors reached 10%), and the static one typically 7% (15, many measured at room temperature, whose mean errors reached 21%)."}, "notes": ["Perturbation theory here doesn't take r²SCAN with spin, so the electronic permittivity is HSE06's, on the same structure.", "The indices and the reflectance, at normal incidence, hold well below the gap and above the vibrations, and the polarisability is by Clausius and Mossotti's relation. A single permittivity is a mean over directions, and the single index and the reflectance follow from the mean electronic permittivity. The principal indices are listed lowest first, and the birefringence is their spread.", "Tensors have x along a and y in the plane of a and b, and a Born tensor is that of the atom at its site's listed position, with a row for each direction of the field. An element's sites are numbered in the structure's order.", "The listed frequencies are harmonic, at Γ and transverse, with each degenerate set given once. Stability away from Γ wasn't calculated.", "The remaining notes are on the crystal's structure and ground state.", "Without a U, the gap in r²SCAN+rVV10 of a compound with moments on an open d shell can be several times too narrow.", "r²SCAN+rVV10 can choose the wrong magnetic order, or give one to a crystal that really has none."], "caution": "Some of these results are doubtful; see the notes after them.", "values": {"static_permittivity": 9.06, "electronic_permittivity": 6.24, "ionic_permittivity": 2.82, "refractive_index": 2.5, "principal_refractive_indices": [2.159, 2.557, 2.741], "birefringence": 0.582, "reflectance_below_the_gap": 0.183, "electronic_polarisability_Å3_per_formula_unit": 23.6, "static_permittivity_tensor": [[9.19, 0, 0], [0, 7.5, 0], [0, 0, 10.5]], "electronic_permittivity_tensor": [[6.54, 0, 0], [0, 4.66, 0], [0, 0, 7.51]], "born_charges_e": [{"site": "Rb", "mean": 1.4, "tensor": [[1.54, 0, 0], [0, 1.38, 0], [0, 0, 1.29]]}, {"site": "Fe", "mean": 1.2, "tensor": [[0.69, 0, 0], [0, 0.66, -0.46], [0, -0.78, 2.26]]}, {"site": "Se1", "mean": -0.81, "tensor": [[-0.07, 0, 0], [0, -0.52, 0], [0, 0, -1.85]]}, {"site": "Se2", "mean": -1.5, "tensor": [[-1.42, -1.06, 0], [-0.7, -1.09, 0], [0, 0, -1.98]]}], "infrared_active_frequencies_cm-1": [58, 67, 68, 71, 85, 87, 145, 182, 229, 249, 270, 280, 310], "permittivity_that_each_adds": [0.77, 0.1, 0.67, 0.38, 0.02, 0.06, 0.01, 0.05, 0.03, 0.56, 0.11, 0.01, 0.06], "other_optical_frequencies_cm-1": [28, 54, 67, 67, 73, 85, 92, 107, 108, 117, 140, 177, 199, 201, 223, 250, 256, 260, 296, 315], "highest_polar_longitudinal_frequency_cm-1": 316}, "structure": {"cell": {"a": 9.405, "b": 11.617, "c": 5.692}, "sites": [["Rb", "4c", 0, 0.1645, 0.25], ["Fe", "8e", 0.357, 0, 0], ["Se", "4c", 0, 0.6246, 0.25], ["Se", "8g", 0.2207, 0.8846, 0.25]], "relaxed_in": "r²SCAN+rVV10", "starting_structure": "a calculated one from the Materials Project"}, "ground_state": {"method": "r²SCAN+rVV10", "program": "dft", "energy_above_hull_meV_per_atom": 0, "magnetic_order": "antiferromagnetic"}, "notes_on_the_results": {"notes": ["Of the 2.82 that the ions add to the mean permittivity, 0.77 comes from the vibration at 58 cm⁻¹ (kinetic energy 69% Rb, 21% Se and 10% Fe), 0.67 from that at 68 cm⁻¹ (67% Rb, 22% Se and 11% Fe) and 0.56 from that at 249 cm⁻¹ (69% Fe and 31% Se). The polar vibrations' mean frequency, weighted by what each adds and taken over inverse squares, is 75 cm⁻¹.", "The lowest optical vibration's kinetic energy is 78% Se and 13% Fe, and the highest one's 71% Fe and 29% Se.", "Where the gap without exact exchange is narrow or closed, as it is here, HSE06's electronic permittivity can be far off.", "Whether it has a gap depends on its magnetic state, since it is a metal in at least one other that was tried.", "The structure's symmetry forbids piezoelectricity.", "For comparison, the crystal was relaxed again and calculated wholly in PBEsol, with a U of 3.5 eV on Fe, without dispersion forces. Its volume there is 1.3% larger. Its gap on the k-mesh is then 0.86 eV. That gives a mean electronic permittivity of 8.01 and a static one of 12.4, with the lowest vibration at 24 cm⁻¹. That relaxation, and any run in PBEsol with phonons or Berry phases, count in this record's times, but not in its values."]}, "run_times": {"this_property": ["r²SCAN+rVV10 finite-difference Γ-point phonons with their ground state (24 atoms, 50 k-points, spin-polarised): 14 min on 16 vCPUs (AMD EPYC).", "r²SCAN+rVV10 single point with Berry-phase polarisation, 23 runs (24 atoms, 105 k-points, spin-polarised): 43 s to 2.5 min each on 16 vCPUs (AMD EPYC), summing to 49 min.", "HSE06 single point (24 atoms, 12 k-points, spin-polarised): 73 s on 16 vCPUs (AMD EPYC).", "HSE06 DFPT permittivity and Born charges with their ground state (24 atoms, 12 k-points, further k-points of its own for the field's response, spin-polarised): 18 min on 32 vCPUs (AMD EPYC).", "PBEsol+U single point (24 atoms, 18 k-points, spin-polarised): 30 s on 4 vCPUs (AMD EPYC).", "PBEsol+U single point (24 atoms, 64 k-points, spin-polarised): 21 s on 16 vCPUs (AMD EPYC).", "PBEsol+U relaxation, 2 runs (24 atoms, spin-polarised): 19 s (18 k-points, 5 steps) and 20 s (36 k-points, 2 steps) on 16 vCPUs (AMD EPYC).", "PBEsol+U single point with band energies, 3 runs (24 atoms, 64 k-points, spin-polarised): from 30 s (bands at 16 k-points) to 1.8 min (bands at 93 k-points) on 16 vCPUs (AMD EPYC), summing to 2.8 min.", "PBEsol+U DFPT Γ-point phonons, permittivity and Born charges with their ground state (24 atoms, 50 k-points, further k-points of its own for the field's response, spin-polarised): 10 min on 16 vCPUs (AMD EPYC).", "Together these used 31 vCPU-hours."]}}